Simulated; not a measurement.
{"formula": "La3Mg7Ge4", "space_group": "C2/m", "property": "orbital make-up of the electronic states", "method": {"name": "r²SCAN, with Löwdin's projections of the states", "program": "our DFT code", "known_error": "In our tests on 61 crystals, our DFT code and VASP agreed within 0.05 eV on a centre and 1 point on a share nine times in ten, but another choice of orbitals often changes a share by 10 to 60% of itself, and typically moves a centre by 0.1 eV, or by 0.3 for an early metal's d and 0.7 for a metal's p."}, "notes": ["Our DFT code projects the states on free atoms' orbitals, made orthogonal by Löwdin's method, and our own script averages over energy, so counts and shares are approximate.", "A shell's centre is the mean energy of the middle 80% of its filled states, over all its element's atoms, and its marks are the means around their 10% and 90% points. Its count includes its share of the bonds, so a formally empty shell has one too.", "Energies are from the Fermi level, and states are counted down to −12 eV, or −17 for La 5d, Ge 4s and Ge 4p. A shell may have gaps between its marks, so its centre is a mean and needn't be a level. Weight in a distant band can pull a mark far out, and the centre too.", "Densities of states are of both spins, and are converged to about 5%, except beside narrow peaks and in dips. Those at the Fermi level are averaged over about 0.1 eV, so beside a steep edge they take in its tail.", "The rest of the states lies in shells that aren't named, such as most elements' outer s, or in no orbital, as between the atoms. Most metals' empty p shells aren't projected on, so their neighbours' counts and shares take in part of that weight.", "The d shell of La is wide enough to take in part of the neighbours' states, so its weight in the filled states and at the Fermi level can be too high.", "The f shell of La is empty in the free atom, so its count is mixed in from other states, and its weight in the filled states and at the Fermi level depends much on the projection."], "structure": {"cell": {"a": 16.925, "b": 4.434, "c": 10.544, "beta": 124.54}, "sites": [["La", "2a", 0, 0, 0], ["La", "4i", 0.3086, 0, 0.2998], ["Mg", "2c", 0, 0, 0.5], ["Mg", "4i", 0.1622, 0, 0.4308], ["Mg", "4i", 0.3185, 0, 0.9797], ["Mg", "4i", 0.4905, 0, 0.7007], ["Ge", "4i", 0.119, 0, 0.8412], ["Ge", "4i", 0.3439, 0, 0.7381]], "relaxed_in": "r²SCAN", "starting_structure": "a calculated one from the Alexandria database"}, "values": {"filled_shells": {"La 5d": {"electrons_per_atom": 2.6, "centre_eV": -2.06, "lower_mark_eV": -6.2, "upper_mark_eV": -0.3}, "La 4f": {"electrons_per_atom": 0.1, "centre_eV": -1.61, "lower_mark_eV": -4.2, "upper_mark_eV": -0.3}, "Ge 4s": {"electrons_per_atom": 1.6, "centre_eV": -8.79, "lower_mark_eV": -9.4, "upper_mark_eV": -5.8}, "Ge 4p": {"electrons_per_atom": 3.8, "centre_eV": -2.59, "lower_mark_eV": -4.5, "upper_mark_eV": -1.2}}, "states_at_the_fermi_level_per_eV_per_atom": 0.3, "mean_states_per_eV_per_atom_in_ranges_from_the_fermi_level": {"−1.5 to 0 eV": 0.37, "−0.3 to 0 eV": 0.29, "0 to 0.3 eV": 0.46, "0 to 1.5 eV": 0.64}, "shares_at_the_fermi_level_percent": {"La 5d": 63, "Ge 4p": 8, "La 4f": 4, "Ge 4s": 1, "the rest": 24}, "states_at_the_fermi_level_per_eV_per_atom_of_its_element": {"La 5d": 0.9, "La 4f": 0.053, "Ge 4s": 0.016, "Ge 4p": 0.085}}, "ground_state": {"method": "r²SCAN", "program": "our DFT code", "energy_above_hull_meV_per_atom": 26, "magnetic_order": "none"}, "notes_on_the_results": {"notes": ["Within 1.5 eV of the Fermi level the density of states, per eV and atom and averaged over about 0.1 eV, is highest (1.32) at the upper end of that range. Within 1.5 eV of the Fermi level it is lowest (0.22) at −0.55 eV."]}, "run_times": {"this_property": ["Our DFT code, r²SCAN single point with density of states (14 atoms, 9×9×9 k-mesh, 16×16×16 k-mesh for the density of states): 2.8 min on 16 vCPUs (AMD EPYC)."]}}